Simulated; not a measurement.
{"formula": "CsNaNbBr6", "space_group": "P-31c", "property": "effective masses", "method": {"name": "r²SCAN+rVV10 without spin–orbit coupling or phonons, as the bare bands' conductivity masses, averaged over each edge's carriers at 300 K", "program": "The DFT code and BoltzTraP2 26.3.1"}, "notes": ["A carrier's mass is the harmonic mean over directions.", "The distance to the next band is the least at one k-point, among the states within 0.1 eV of the edge.", "The masses are averaged over magnetic domains.", "A density-of-states mass is that of one band with both spins which would hold as many carriers.", "The moments are held in their order, which a real crystal may have lost at 300 K. Another order, even of nearly the same energy, can halve or double a heavy mass.", "The remaining notes are on the crystal's structure and ground state.", "Without a U, the gap in r²SCAN+rVV10 of a compound with moments on an open d shell can be several times too narrow.", "r²SCAN+rVV10 can choose the wrong magnetic order, or give one to a crystal that really has none."], "caution": "Some of these results are doubtful; see the notes after them.", "values": {"electron_mass_mₑ": 3.9, "electron_masses_by_direction_mₑ": {"in the ab plane": 3.0, "along c": 10}, "electron_density_of_states_mass_mₑ": 3.1, "effective_density_of_conduction_states_at_300_K_per_cm3": 1.4e+20, "conduction_bottom_at": "M", "distance_to_the_next_conduction_band_of_its_spin_eV": 0.0, "distance_to_the_conduction_bottom_of_the_other_spin_eV": 0.45, "hole_mass_mₑ": 5.9, "hole_masses_by_direction_mₑ": {"in the ab plane": 4.4, "along c": 21}, "hole_density_of_states_mass_mₑ": 3.0, "effective_density_of_valence_states_at_300_K_per_cm3": 1.3e+20, "valence_top_at": "M", "distance_to_the_next_valence_band_of_its_spin_eV": 0.0, "distance_to_the_valence_top_of_the_other_spin_eV": 1.85}, "structure": {"cell": {"a": 7.141, "c": 15.787}, "sites": [["Cs", "2b", 0, 0, 0], ["Na", "2c", "1/3", "2/3", 0.25], ["Nb", "2d", "2/3", "1/3", 0.25], ["Br", "12i", 0.0337, 0.3796, 0.6542]], "relaxed_in": "r²SCAN+rVV10", "starting_structure": "a calculated one from the Alexandria database"}, "ground_state": {"method": "r²SCAN+rVV10", "program": "dft", "energy_above_hull_meV_per_atom": 89, "magnetic_order": "ferromagnetic", "kind_of_order_is_decided_in_this_method": false}, "notes_on_the_results": {"notes": ["The gap of these bands, 0.38 eV, is well under HSE06's, 1.45, so their edges may be other states than the real ones, or have other shapes.", "The remaining notes are on the crystal's structure and ground state.", "The magnetic order is undecided, since the lowest states are too close to rank with confidence.", "The gap depends on the order: in r²SCAN+rVV10 and on the same k-points, another state, with opposed spins and no net moment, has a gap that is 0.05 eV wider.", "A distortion to a lower symmetry strains the crystal by up to 0.4% and shifts atoms by up to 0.04 Å, which is averaged out in the structure that is given."], "on_the_method": {"known_error": "We have no test on magnets or on bands as narrow as its electrons' and holes', whose masses depend strongly on the functional, and whose real carriers often hop as small polarons."}}, "run_times": {"this_property": ["r²SCAN+rVV10 single point with band energies, 5 runs (18 atoms, 75 k-points, spin-polarised): from 31 s (bands at 103 k-points) to 1.8 min (bands at 320 k-points) on 16 vCPUs, summing to 5.5 min.", "BoltzTraP2, band interpolation and Boltzmann transport (18 atoms, 8 bands, 308 irreducible k-points): 3 s on 4 vCPUs (AMD EPYC).", "Together these used 88 vCPU-minutes."]}}